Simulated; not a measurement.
{"formula": "H4N2SO2", "space_group": "Fdd2", "property": "band gap under pressure", "method": {"name": "r²SCAN+rVV10, from cells of slightly less and more volume with the shape and atoms relaxed, at 0 K", "program": "dft", "known_error": "In our tests of r²SCAN on nine mostly stiff crystals without moments, the gap's dE/d ln V was on average 1.0 eV from the measured one and its dE/dP 7 meV per GPa, though a soft crystal's error per GPa can be many times that."}, "notes": ["Its molecules, chains or layers are only weakly bound to one another, so the modulus, and any slope per GPa, is rough.", "The remaining notes are on the crystal's structure and ground state.", "In a crystal of molecules, the gap in r²SCAN+rVV10 was typically 35 to 45% narrower than by G₀W₀ in our tests."], "structure": {"cell": {"a": 8.96, "b": 16.631, "c": 4.422}, "sites": [["O", "16b", 0.1238, 0.0335, 0], ["N", "16b", 0.0648, 0.4269, 0.8725], ["H", "16b", 0.0201, 0.1058, 0.4678], ["H", "16b", 0.1095, 0.1968, 0.778], ["S", "8a", 0, 0, 0.1648]], "relaxed_in": "r²SCAN+rVV10", "starting_structure": "a calculated one from the Materials Project"}, "values": {"gap_slope_with_pressure_meV_per_GPa": 106, "gap_slope_with_log_volume_eV": -2.27, "least_direct_gap_slope_with_log_volume_eV": -2.31, "hydrostatic_bulk_modulus_GPa": 21.5}, "ground_state": {"method": "r²SCAN+rVV10", "program": "dft", "energy_above_hull_meV_per_atom": 144, "band_gap_eV": 6.03, "magnetic_order": "none"}, "notes_on_the_results": {"notes": ["With 2% less and more volume (steps of 0.02 in ln V), and the shape and atoms relaxed, the pressure changes by +0.46 and −0.40 GPa, which is a bulk modulus of 21.5 GPa. Each 1% of volume changes a by 0.22%, b by 0.24% and c by 0.54%.", "The r²SCAN+rVV10 gap changes by +46 meV when squeezed and by −45 meV when stretched, so dE/d ln V is −2.27 eV and dE/dP is 105.9 meV per GPa.", "The least direct gap changes by +47 meV when squeezed and by −46 meV when stretched, so its dE/d ln V is −2.31 eV and its dE/dP is 107.8 meV per GPa."]}, "run_times": {"this_property": ["r²SCAN+rVV10 relaxation in a fixed cell, 6 runs (18 atoms, 320 k-points): from 14 s (2 steps) to 36 s (7 steps) on 16 vCPUs (Intel Xeon), summing to 2.3 min.", "r²SCAN+rVV10 single point with band energies, 3 runs (18 atoms, bands at 47 k-points): from 8 s (81 k-points) to 9 s (75 k-points) on 16 vCPUs (Intel Xeon), summing to 26 s.", "Together these used 44 vCPU-minutes."]}}